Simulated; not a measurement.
{"subject": "Diffusion of one Re adatom on Cu(111)", "series": ["Adatoms on Cu(111), in which the adatom changes", "Re adatoms on metals' close-packed faces, in which the substrate's metal changes"], "substrate": "The cell has Cu₆₄ and one adatom, in 10.07 × 10.07 Å at 60°, and is 21.7 Å high. It was cut from the fcc crystal (a = 3.561 Å in r²SCAN+rVV10), with close-packed rows along x, and its lowest 32 atoms are held. The clean slab was relaxed in each semilocal method, also from one random shake, which found nothing lower by over 0.02 eV. No other reconstruction was tried, whatever the real face does.", "method": {"r²SCAN+rVV10": "Plane-wave PAW in the DFT code, with a cutoff of 450 eV (the middle of a smooth one), 3 × 3 k-points centred on Γ, Gaussian smearing of 0.15 eV extrapolated to zero, and a dipole correction. Spin is collinear, with a free moment. Each site and saddle is converged to 0.03 eV/Å on DFT's own forces, and each saddle's DFT curvature along its path is negative or nearly zero, unless a doubt says otherwise. Forces had an SCF tolerance of 1e-6 eV an atom, which is looser than the default. Each energy had the default, and the program's search for lower electronic states.", "PBEsol": "Converged in the same way at its own lattice constant (+0.1%), with a cutoff of 420 eV. Its points began at r²SCAN+rVV10's, and it had no search of its own for other sites or paths.", "RPBE": "Converged in the same way at its own lattice constant (+3.2%), with a cutoff of 420 eV. Its points began at r²SCAN+rVV10's, and it had no search of its own for other sites or paths.", "search": "The learned potential PET-MAD-S v1.6.0 and then PET-OMat-S v1.0.0, corrected to this case's 10 r²SCAN+rVV10 points, proposed the structures. From 6 unlike places it found 2 sites and traced 1 path between sites, and 6 exchanges with one surface atom, of which DFT followed the lowest if it came within about 0.6 eV of the hops. Every energy here is DFT's, but which sites a saddle joins, and the stability of each point in other directions, rest on that corrected potential. An exchange that DFT didn't follow can still end far below the adatom's lowest site.", "left_out": "The energies have no zero-point or thermal part, and no spin–orbit coupling. The cell is neutral, and the surface has no defects but those named."}, "known_errors": ["Against 87 measured barriers on flat faces, mostly of metals, r²SCAN+rVV10's median error is 26% (0.08 eV), more often too high than too low, which misses our mark of 20%. Between cases that share an adatom or a substrate and differ by over 0.1 eV, it has the right order in 169 of 186 pairs, with a mean error of 47% of the mean difference. The measurements have errors too, and those of different laboratories sometimes differ severalfold. On the 67 that all three have, the median errors are 25% in r²SCAN+rVV10, 26% in PBEsol and 19% in RPBE.", "Against 26 measured adsorption energies of metal atoms, nearly all on metals, r²SCAN+rVV10's median error is 26% (0.53 eV; always guessing the measured median gives 15%), and it binds too strongly in 21. That misses our mark of 10%.", "A harder search from other starts, begun on another potential, was made for 24 random cases of this sort. It changed none of 31 barriers by over 0.03 eV, and 2 more had a value in only one of the searches. Rearranged structures are only met by chance, and it met one over 0.1 eV below the usual search's lowest in 1 of those cases. In one its lowest site was 1.6 eV (20%) higher.", "In 15 random cases on flat metals, two more layers with a finer k-mesh and more vacuum changed barriers by a mean of 0.01 eV (2% of their mean size) and at most 0.03 eV, and adsorption energies by a mean of 0.04 eV (1% or less of their mean size) and at most 0.14 eV. In 1 case the larger cell gave no barrier. In one more the two cells' lowest sites were unlike structures, 2.8 eV apart.", "In 11 random cases on flat metals, a wider cell changed barriers by a mean of 0.01 eV (3% of their mean size) and at most 0.07 eV, and adsorption energies by a mean of 0.04 eV (1% of their mean size) and at most 0.11 eV. In one more the two cells' lowest sites were unlike structures, 1.1 eV apart."], "meanings": "An adsorption energy is from the clean slab and the free atom, and is negative where the atom binds. A barrier for hopping is the highest saddle on the lowest route that was found from the adatom's lowest site to a copy of it, less that site's energy. A structure counts as rearranged, and not as a site, if an atom of the slab has left its place, or if the adatom lies over 2 Å below where it would touch the slab from above (by covalent radii).", "energies_eV": {"barrier for hopping, in the easiest direction": {"r²SCAN+rVV10": 0.022, "PBEsol": 0.006, "RPBE": 0.017}, "adsorption energy": {"r²SCAN+rVV10": -3.13, "PBEsol": -3.325, "RPBE": -2.284}}, "agreement_between_methods": ["The barrier for hopping spans 0.016 eV among these 3 methods, or 107% of their mean size.", "The adsorption energy spans 1.041 eV among these 3 methods, or 36% of their mean size.", "They agree on the sign of each energy that more than one of them gives."], "rates_per_second": {"about": "At 25, 100, 250 and 400 °C, for crossing one copy of that saddle from the site that its barrier counts from, by transition-state theory with no tunnelling or recrossing. Every method takes r²SCAN+rVV10's prefactors, which treat the adatom alone, on a held slab, as a quantum harmonic oscillator. The prefactors haven't been checked against measurements, and an error of 0.1 eV in a barrier changes a rate 49-fold at 25 °C and 5.6-fold at 400 °C.", "hopping, in the easiest direction": {"prefactor": "1.2e12, 1.2e12, 1.2e12, 1.2e12 (from vibrations of 1.6, 1.6 and 3.6 THz at the site, and 2.2 and 3.6 THz across the saddle)", "note": "The barrier is under 3 kT from 25 °C in r²SCAN+rVV10, PBEsol and RPBE. The motion is then no longer by separate hops, and the rate is only a scale.", "r²SCAN+rVV10": "5.1e11, 6.1e11, 7.4e11, 8.2e11", "PBEsol": "9.5e11, 1.0e12, 1.0e12, 1.1e12", "RPBE": "6.2e11, 7.1e11, 8.2e11, 8.9e11", "fastest_over_slowest": "1.9, 1.6, 1.4, 1.3"}}, "routes_in_r²SCAN+rVV10": {"barrier for hopping, in the easiest direction": "Routes of this height span the whole plane. On the corrected potential one of them has 2 moves, of 1.4 and 1.5 Å, and advances by (-2.5, 0.0) Å."}, "sites_and_saddles_in_r²SCAN+rVV10": {"lowest site": {"place": "an fcc hollow (above no atom of the second layer)", "nearest_neighbours_A": "3 Cu at 2.47", "height_over_the_clean_slab's_outermost_atom_A": 1.94, "most_displaced_atom_of_the_slab": "Cu, by 0.06 Å", "adatom's_Bader_charge_e": 0.16, "adatom's_Hirshfeld_moment_muB": 4.05, "cell's_moment_muB": 4.81, "change_in_the_work_function_eV": -0.56, "atoms_around_the_adatom_A": "Re 0.00 0.00 0.00; Cu -1.30 -0.75 -1.96; Cu 0.01 1.51 -1.96; Cu 1.31 -0.75 -1.96; Cu -2.50 1.45 -1.90; Cu 0.01 -2.89 -1.90; Cu 2.52 1.45 -1.90"}, "saddle of the hop": {"energy_over_the_lowest_site_eV": 0.022, "place": "0.2 Å from a bridge", "nearest_neighbours_A": "2 Cu at 2.42, 1 Cu at 2.66", "height_over_the_clean_slab's_outermost_atom_A": 1.91, "most_displaced_atom_of_the_slab": "Cu, by 0.14 Å", "adatom's_Bader_charge_e": 0.15, "adatom's_Hirshfeld_moment_muB": 4.01, "cell's_moment_muB": 4.78, "change_in_the_work_function_eV": -0.54, "adatom's_rough_share_of_the_motion_along_the_path": 0.91, "atoms_around_the_adatom_A": "Re 0.00 0.00 0.00; Cu -1.37 0.21 -1.98; Cu 1.37 0.21 -1.98; Cu 0.00 -1.93 -1.82; Cu 0.00 2.30 -1.80; Cu -2.53 -1.99 -1.89; Cu 2.53 -1.99 -1.89; Cu -2.53 2.40 -1.90; Cu 2.53 2.40 -1.90; Cu 0.00 -0.52 -3.96"}, "other site 1": {"energy_over_the_lowest_site_eV": 0.009, "place": "an hcp hollow (above an atom of the second layer)", "nearest_neighbours_A": "1 Cu at 2.46, 2 Cu at 2.47", "height_over_the_clean_slab's_outermost_atom_A": 1.94, "most_displaced_atom_of_the_slab": "Cu, by 0.06 Å", "adatom's_Bader_charge_e": 0.16, "adatom's_Hirshfeld_moment_muB": 4.04, "cell's_moment_muB": 4.8, "change_in_the_work_function_eV": -0.55, "atoms_around_the_adatom_A": "Re 0.00 0.00 0.00; Cu -1.30 0.75 -1.96; Cu 1.32 0.75 -1.95; Cu 0.01 -1.52 -1.95; Cu -2.49 -1.45 -1.90; Cu 0.01 2.89 -1.90; Cu 2.52 -1.46 -1.90; Cu 0.01 -0.01 -3.98"}}, "clean_surface": {"work_function_eV": {"r²SCAN+rVV10": 4.93, "PBEsol": 4.93, "RPBE": 4.6}, "top_layer's_d_band_centre_from_the_Fermi_level_eV": {"r²SCAN+rVV10": {"Cu": -2.63}}}, "free_atom": {"moment_muB": {"r²SCAN+rVV10": 5.0, "PBEsol": 5.0, "RPBE": 5.0}}, "run_times": ["r²SCAN+rVV10 relaxation of a bulk metal in the DFT code (1 atoms): 8 s on 8 vCPUs (AMD EPYC).", "r²SCAN+rVV10 relaxation of a clean slab (64 atoms): 268 s on 16 vCPUs (AMD EPYC).", "search for sites and paths on the learned potential PET-MAD-S v1.6.0 (65 atoms): 91 s on 8 vCPUs (Intel Xeon).", "r²SCAN+rVV10 single points that steer the search in the DFT code, 3 runs (65 atoms): 15 to 17 s each on one H100.", "search for sites and paths on the learned potential PET-OMat-S v1.0.0, corrected to the DFT points so far, 3 runs (65 atoms): 53 to 192 s each on 8 vCPUs (Intel Xeon).", "r²SCAN+rVV10 points that settle a minimum, and its search for lower states, in the DFT code, 2 runs (65 atoms): 34 to 35 s each on one H100.", "r²SCAN+rVV10 points that settle a saddle, and its search for lower states, in the DFT code (65 atoms): 39 s on one H100.", "r²SCAN+rVV10 single point of a clean slab, with the search for lower states, in the DFT code (64 atoms): 239 s on 16 vCPUs (AMD EPYC).", "r²SCAN+rVV10 states of a free atom in the DFT code (1 atoms): 34 s on 8 vCPUs (AMD EPYC).", "r²SCAN+rVV10 single points for the adatom's vibrations in the DFT code, 2 runs (65 atoms): 28 to 30 s each on one H100.", "PBEsol relaxation of a bulk metal in the DFT code (1 atoms): 7 s on 8 vCPUs (AMD EPYC).", "PBEsol relaxation of a clean slab, 2 runs (64 atoms): 11 to 136 s each on 16 vCPUs (AMD EPYC).", "PBEsol single point of a clean slab, with the search for lower states, in the DFT code (64 atoms): 141 s on 16 vCPUs (AMD EPYC).", "PBEsol states of a free atom in the DFT code (1 atoms): 11 s on 8 vCPUs (AMD EPYC).", "PBEsol points that settle a minimum, and its search for lower states, in the DFT code, 2 runs (65 atoms): 44 to 45 s each on one H100.", "PBEsol points that settle a saddle, and its search for lower states, in the DFT code (65 atoms): 34 s on one H100.", "RPBE relaxation of a bulk metal in the DFT code (1 atoms): 6 s on 8 vCPUs (AMD EPYC).", "RPBE relaxation of a clean slab, 2 runs (64 atoms): 14 to 157 s each on 16 vCPUs (AMD EPYC).", "RPBE single point of a clean slab, with the search for lower states, in the DFT code (64 atoms): 157 s on 16 vCPUs (AMD EPYC).", "RPBE states of a free atom in the DFT code (1 atoms): 10 s on 8 vCPUs (AMD EPYC).", "RPBE points that settle a minimum, and its search for lower states, in the DFT code, 2 runs (65 atoms): 32 to 35 s each on one H100.", "RPBE points that settle a saddle, and its search for lower states, in the DFT code (65 atoms): 28 s on one H100."]}